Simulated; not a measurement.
{"formula": "ScPdBi", "space_group": "F-43m", "property": "Pockels effect", "method": {"name": "r²SCAN perturbation theory for χ⁽²⁾, the Raman tensors, the Born charges and the vibrations at Γ, in a clamped cell at 0 K and at low optical frequency", "program": "The DFT code, with our own scripts for combining those by Veithen, Gonze and Ghosez's formula", "known_error": "The error of these figures isn't known, since our tests against measurement counted no such run."}, "notes": ["A direction in square brackets is a lattice vector's.", "If spin–orbit coupling, which this response leaves out, makes the real gap narrower than r²SCAN's is without it, the electrons' response is probably larger, and if it closes or inverts the gap these values don't hold.", "The remaining notes are on the crystal's structure and ground state.", "The ground state's two gaps alone don't show whether spin–orbit coupling has inverted the bands.", "Without spin–orbit coupling, the gap in r²SCAN of a compound of Pb, Bi or Po can be far wider than the real one, as it is in PbTe and Bi₂Te₃."], "caution": "Some of these results are doubtful; see the notes after them.", "structure": {"cell": {"a": 6.469}, "sites": [["Sc", "4a", 0, 0, 0], ["Pd", "4c", 0.25, 0.25, 0.25], ["Bi", "4b", 0.5, 0.5, 0.5]], "relaxed_in": "r²SCAN", "starting_structure": "a calculated one from the Materials Project"}, "values": {"largest_r_pm_per_V": null, "largest_n3r_pm_per_V": null, "largest_n3r_over_the_permittivity_along_the_field_pm_per_V": null}, "ground_state": {"method": "r²SCAN", "program": "dft", "energy_above_hull_meV_per_atom": 0, "magnetic_order": "none"}, "notes_on_the_results": {"notes": ["This run failed a check, so its figures are only in these notes, as calculated, and aren't given as values. In r²SCAN the gap is only 0.25 eV, under our limit of 0.3 eV, below which a response of third order may be far off. In r²SCAN the least direct gap is only 0.54 eV, under our limit of 0.7 eV, below which a response of third order depends strongly on the gap, and may not be converged.", "The electrons' response keeps r²SCAN's own gap, which is about 0.3 eV on its k-mesh, though a mesh can miss the band edges. The cell is clamped, as above its acoustic resonances, so the part that a piezoelectric strain adds is left out.", "r in pm/V, with its electrons' and its ions' parts in brackets, and x, y and z along a, b and c: r₄₁ = +20.8 (+21.2, −0.46), and symmetry gives the rest.", "The largest coefficient for any polarisation of the light and direction of the field is 24.0 pm/V, for light polarised along [111] and a field along [111]. The clamped permittivity along that field is 25.4.", "Of that coefficient, taken as positive, the electrons give +24.5 pm/V and the ions −0.53. The ions' largest part comes from the vibration at 148 cm⁻¹ (−0.48 pm/V, with its kinetic energy 55% on Pd and 40% on Bi).", "The electrons' refractive index n at low frequency is 4.710. A field E changes the refractive index n by −n³rE/2.", "The product n³r reaches 2504 pm/V, for about the same light and field as r.", "The ratio of n³r to the clamped permittivity along the field reaches 98.7 pm/V, for about the same light and field as r."]}, "run_times": {"this_property": ["r²SCAN DFPT Raman tensors and χ⁽²⁾ with their ground state (3 atoms, 5×5×5 k-mesh, 10×10×10 k-mesh for the density and further k-points of its own for the field's response): 69 s on 16 vCPUs (AMD EPYC).", "r²SCAN DFPT Γ-point phonons, permittivity and Born charges with their ground state (3 atoms, 8×8×8 k-mesh, 11×11×11 k-mesh for the density and further k-points of its own for the field's response): 44 s on 4 vCPUs (AMD EPYC).", "Together these used 21 vCPU-minutes."]}}